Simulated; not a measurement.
{"formula": "ScZrGe", "space_group": "I4/mmm", "property": "Bader charges", "method": {"name": "r²SCAN, with Bader's analysis of the density", "program": "our DFT code", "known_error": "In our tests on over 100 crystals, our DFT code's and VASP's mean charges of an element differed by 0.01 e in the median, and by about 0.3 e at most, in perchlorates, where our DFT code's match a calculation with all the electrons."}, "notes": ["A Bader charge is not an oxidation state: in a salt it's usually smaller, and in an alloy it also counts how the atoms share the space.", "Our own script averages the atoms' charges, and gives any maximum of the density on a bond between two like atoms of a non-metal or metalloid to those atoms.", "Electrons between the atoms, as in an electride, count as an atom's unless the density has a maximum there."], "values": {"mean_charges_e": {"Sc": 1.14, "Zr": 1.02, "Ge": -2.16}, "mean_basin_volumes_Å3": {"Sc": 12.7, "Zr": 19.1, "Ge": 28.1}}, "structure": {"cell": {"a": 3.982, "c": 15.112}, "sites": [["Sc", "4c", 0, 0.5, 0], ["Zr", "4e", 0, 0, 0.1809], ["Ge", "4e", 0, 0, 0.3657]], "relaxed_in": "r²SCAN", "starting_structure": "a calculated one from the Alexandria database"}, "ground_state": {"method": "r²SCAN", "program": "our DFT code", "energy_above_hull_meV_per_atom": 85, "magnetic_order": "none"}, "run_times": {"this_property": ["Our DFT code, r²SCAN single point with Bader charges (6 atoms, 800 k-points): 23 s on 4 vCPUs (Intel Xeon)."]}}